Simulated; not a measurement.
{"formula": "V3Ni4Ga2", "space_group": "P-3m1", "property": "altermagnetism and spin splitting", "method": {"name": "r²SCAN", "program": "dft", "known_error": "Its classing of a given order agreed with a second analysis for all 137 antiferromagnets in our tests, so it is as sure as the calculated order and structure."}, "notes": ["The remaining notes are on the crystal's structure and ground state.", "r²SCAN can give a metal moments that are too large, or that the real one lacks, and can choose the wrong order."], "caution": "The crystal's structure or ground state is in some doubt; see the notes after the results.", "structure": {"cell": {"a": 4.059, "c": 7.606}, "sites": [["V", "1a", 0, 0, 0], ["V", "2d", "1/3", "2/3", 0.4334], ["Ni", "2c", 0, 0, 0.3341], ["Ni", "2d", "1/3", "2/3", 0.0979], ["Ga", "2d", "1/3", "2/3", 0.7784]], "relaxed_in": "r²SCAN", "starting_structure": "a calculated one from the Alexandria database"}, "values": {"is_altermagnet": false, "largest_spin_moment_within_a_sphere_μB": 0.81}, "ground_state": {"method": "r²SCAN", "program": "dft", "energy_above_hull_meV_per_atom": 30, "magnetic_order": "antiferromagnetic", "kind_of_order_is_decided_in_this_method": false}, "notes_on_the_results": {"notes": ["In the calculated order, spins are parallel out to 5.01 Å, and opposed in all of the Ni1–Ni1 pairs at 5.08 Å and in none of the Ni1–V2 pairs at 6.25 Å. That leaves out the Ni atoms with smaller moments. An element's sites are numbered as they come in the structure. The real crystal's pattern can be another.", "It isn't an altermagnet, since a translation takes one spin's atoms to the other's, which makes the two spins' bands the same at every k-point. None of the orders that were searched is one.", "The remaining notes are on the crystal's structure and ground state.", "The magnetic order is undecided, since the lowest states are too close to rank with confidence."]}}